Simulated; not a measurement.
{"formula": "BaMg2P2", "space_group": "P-3m1", "property": "infrared spectrum", "method": {"name": "r²SCAN+rVV10, from the harmonic vibrations at Γ and the Born charges, with the response to a field in r²SCAN", "program": "dft", "known_error": "In our tests of r²SCAN on 200 measured infrared and Raman lines of 41 crystals, half of the frequencies were within 1.6% and nine in ten within 7%, soft ones worst, but no intensity was compared with a measurement."}, "notes": ["By symmetry, the optical modes are 2A1g + 2Eg, seen in Raman spectra alone; and 2A2u + 2Eu, seen in infrared spectra alone.", "The lines are at their harmonic, transverse frequencies. Stability away from Γ wasn't calculated. Intensities are areas, averaged over directions and for a mole of the formula as it's written. A relative one has the largest as 100, and is null where symmetry forbids the line. Brackets give the direction of the field that is absorbed. Only the main shares of the kinetic energy are given. A line with no motion named may still stretch bonds.", "The remaining notes are on the crystal's structure and ground state.", "The gap in r²SCAN+rVV10 is typically 20 to 30% too narrow, by our tests."], "structure": {"cell": {"a": 4.355, "c": 7.578}, "sites": [["Ba", "1a", 0, 0, 0], ["Mg", "2d", "1/3", "2/3", 0.3771], ["P", "2d", "1/3", "2/3", 0.7231]], "relaxed_in": "r²SCAN+rVV10", "starting_structure": "a calculated one from the Materials Project"}, "values": {"infrared_active_lines": 4, "strongest_line_cm-1": 289, "its_intensity_km_per_mol": 1587, "total_intensity_km_per_mol": 2669, "highest_polar_longitudinal_frequency_cm-1": 372, "lines": [{"frequency_cm-1": 108, "symmetry": "Eu (⊥ c)", "relative_intensity": 8, "raman_active": false, "kinetic_energy": "Ba 44%, Mg 29%, P 27%"}, {"frequency_cm-1": 156, "symmetry": "Eg", "relative_intensity": null, "raman_active": true, "kinetic_energy": "P 62%, Mg 38%"}, {"frequency_cm-1": 156, "symmetry": "A2u (∥ c)", "relative_intensity": 21, "raman_active": false, "kinetic_energy": "P 46%, Ba 43%"}, {"frequency_cm-1": 265, "symmetry": "A1g", "relative_intensity": null, "raman_active": true, "kinetic_energy": "Mg 89%"}, {"frequency_cm-1": 284, "symmetry": "A1g", "relative_intensity": null, "raman_active": true, "kinetic_energy": "P 89%", "motion": "stretches Mg–P"}, {"frequency_cm-1": 289, "symmetry": "Eu (⊥ c)", "relative_intensity": 100, "raman_active": false, "kinetic_energy": "Mg 52%, P 48%", "motion": "stretches Mg–P"}, {"frequency_cm-1": 298, "symmetry": "Eg", "relative_intensity": null, "raman_active": true, "kinetic_energy": "Mg 62%, P 38%", "motion": "stretches Mg–P"}, {"frequency_cm-1": 313, "symmetry": "A2u (∥ c)", "relative_intensity": 39, "raman_active": false, "kinetic_energy": "Mg 69%, P 29%", "motion": "stretches Mg–P"}]}, "ground_state": {"method": "r²SCAN+rVV10", "program": "dft", "energy_above_hull_meV_per_atom": 0, "magnetic_order": "none"}, "notes_on_the_results": {"notes": ["The Born charges, as means over directions and each element's atoms, are 2.68 for Ba, 1.73 for Mg and −3.08 for P."]}, "run_times": {"this_property": ["r²SCAN+rVV10 finite-difference Γ-point phonons with their ground state (5 atoms, 144 k-points): 25 s on 16 vCPUs (AMD EPYC).", "r²SCAN DFPT permittivity and Born charges with their ground state (5 atoms, 144 k-points, 600-point k-mesh for the field's response in a reduced basis): 57 s on 4 vCPUs (AMD EPYC).", "Together these used 10 vCPU-minutes."]}}